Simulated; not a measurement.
{"formula": "HfZrBiP", "space_group": "P6_3mc", "property": "plasma frequency and Fermi velocity", "method": {"name": "r²SCAN", "program": "The DFT code and BoltzTraP2 26.3.1", "known_error": "In our tests on 28 metals, its plasma frequencies missed the measured ones by 13% in the median and were mostly too high, most of all in the magnets Fe and FeSn, at 1.7 and 2.6 times the measured."}, "notes": ["BoltzTraP2 interpolated the bands from 4488 irreducible k-points. The sums over the Fermi surface are at 300 K, without spin–orbit coupling. The plasma frequency is Drude's, unscreened. All electrons are taken to have one mean free path λ, which isn't calculated. Correlations that make electrons heavier are left out."], "values": {"plasma_frequency_eV": 2.42, "rms_fermi_velocity_1e5_m_per_s": 4.47, "resistivity_times_mean_free_path_1e-16_ohm_m2": 41.9, "lowest_plasma_frequency_eV": 2.29, "highest_plasma_frequency_eV": 2.48, "resistivity_times_mean_free_path_along_best_axis_1e-16_ohm_m2": 39.5, "resistivity_times_mean_free_path_along_worst_axis_1e-16_ohm_m2": 47.8}, "structure": {"cell": {"a": 3.852, "c": 13.464}, "sites": [["Hf", "2b", "1/3", "2/3", 0], ["Zr", "2b", "1/3", "2/3", 0.303], ["Bi", "2b", "1/3", "2/3", 0.6503], ["P", "2a", 0, 0, 0.4039]], "relaxed_in": "r²SCAN", "starting_structure": "a calculated one from the Open Quantum Materials Database"}, "ground_state": {"method": "r²SCAN", "program": "dft", "energy_above_hull_meV_per_atom": 0, "magnetic_order": "none"}, "notes_on_the_results": {"notes": ["The plasma frequency is 2.48 eV in the ab plane and 2.29 along c, with a root mean square of 2.42. On their own k-mesh, these sums have 0.24 states per eV and atom at the Fermi level.", "The resistivity times λ is 39.5 × 10⁻¹⁶ Ω m² in the ab plane and 47.8 along c, with a harmonic mean of 41.9."]}, "run_times": {"this_property": ["r²SCAN single point with band energies, 2 runs (8 atoms, 300 k-points): 15 s (bands at 99 k-points) and 19 s (bands at 57 k-points) on 4 vCPUs (AMD EPYC).", "r²SCAN single point with band energies, 11 runs (8 atoms, 300 k-points): from 19 s (bands at 320 k-points) to 72 s (bands at 1,664 k-points) on 16 vCPUs (AMD EPYC), summing to 6.5 min.", "BoltzTraP2, band interpolation and Boltzmann transport, 5 runs (8 atoms, 9 bands): from 4 s (57 irreducible k-points) to 26 s (1,664 irreducible k-points) on 4 vCPUs (AMD EPYC), summing to 48 s.", "BoltzTraP2, band interpolation and Boltzmann transport (8 atoms, 9 bands, 4,488 irreducible k-points): 2.6 min on 32 vCPUs (AMD EPYC).", "Together these used 3.2 vCPU-hours."]}}